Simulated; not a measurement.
{"material": "amorphous Hf₄₅Si₂₈Mg₁₈Ti₉ oxide", "family": "amorphous high-κ oxides", "design": {"base": "Hf", "second": "Ti", "second_percent": 9, "third": "Si", "third_percent": 28, "fourth": "Mg", "fourth_percent": 18, "nitrogen": 0}, "nominal_atomic_percent": {"Hf": 15.96, "Mg": 6.38, "O": 64.54, "Si": 9.93, "Ti": 3.19}, "method": "One cell of this glass, which learned potentials quenched from the melt and DFT then relaxed. One cell's values scatter about the glass's. Springs kept the hot anions from pairing. So fast a quench leaves more disorder than a real glass has, and the composition may really crystallise or unmix. VASP then calculated the cells in r²SCAN+rVV10 at one k-point, without spin. A learned potential proposes how the ions follow a strain or a field, and directions in which it slides are pinned. That can leave one cell's modulus a fifth too high. The moduli are Voigt's averages, an upper bound. Neighbours are counted within 1.32 times the cation's usual distance to its three nearest anions, and their means are over the cations. The mean bond length averages each kind of bond's median. The formation energy is from the elements' crystals and molecules, with no correction. The electrons' responses are plain r²SCAN's. The spectrum is of independent electrons on a finer mesh, with the empty bands raised by HSE06's shift. Tauc's line is fitted where α is 30,000 to 200,000 per cm, and no gap is given where it ends well below the cells' lowest transitions. The index is at 633 nm, from ε∞ in a finite field, with that spectrum's dispersion.", "check_against_measurements": {"summary": "Against measurements on dense films and bulk glasses of oxides and oxynitrides, this method's mean error, and its root-mean-square error in a change, were: density 1% low and 5% (45 cases); Young's modulus 18% low and 21% (29 cases); index 1% high and 3% (34 cases); dielectric constant κ 3% low and 37% (76 cases); Tauc gap 13% low and 23% (31 cases, and 1 with no value). Over amorphous materials of all sorts, they were 1% high and 2% for 50 bond lengths, and 1% high and 13% for 53 coordination numbers. No formation energy or thermal conductivity was compared.", "properties": {"density": {"bar": "met", "least_change_taken_as_resolved": "12%"}, "Young's modulus": {"bar": "missed, with an error in a change of 21% (23% among films), against a bar of 11% and 64% for predicting no change", "least_change_taken_as_resolved": "26%"}, "refractive index": {"bar": "missed, with an error in a change of 4.1% among films, against a bar of 3.5% and 19% for predicting no change", "least_change_taken_as_resolved": "7%"}, "dielectric constant κ": {"bar": "missed, with an error in a change of 37% (45% among films), against a bar of 15% and 90% for predicting no change", "least_change_taken_as_resolved": "57%"}, "Tauc gap": {"bar": "missed, with an error in a change of 23%, against a bar of 9% and 39% for predicting no change", "least_change_taken_as_resolved": "26%"}, "mean bond length": {"bar": "missed, with an error in a change of 2.7% among films, against a bar of 2% and 22% for predicting no change", "least_change_taken_as_resolved": "4%"}, "mean coordination number": {"bar": "missed, with an error in a change of 13% (15% among films), against a bar of 10% and 69% for predicting no change", "least_change_taken_as_resolved": "17%"}}}, "atoms_in_the_cell": {"Hf": 16, "Mg": 6, "O": 64, "Si": 10, "Ti": 3}, "density_g_per_cm3": 6.126, "youngs_modulus_gpa": 123.267, "mean_coordination": 5.429, "mean_bond_length_angstrom": 1.981, "formation_energy_ev_per_atom": -3.375, "static_dielectric_constant": 11.904, "refractive_index": 1.891, "bulk_modulus_gpa": 97.3, "shear_modulus_gpa": 47.82, "electronic_dielectric_constant": 3.487, "hse06_gap_between_levels_at_gamma_ev": 5.024, "failures": [], "structure_from_the_learned_potential": {"cubic_cell_side_angstrom": 10.704, "positions_angstrom": {"Hf": [[9.381, 10.428, 3.203], [9.196, 10.377, 10.017], [4.092, 3.957, 8.064], [9.741, 5.625, 5.635], [4.44, 0.54, 7.672], [1.672, 7.855, 3.507], [0.148, 5.063, 1.123], [0.9, 8.178, 0.281], [6.735, 0.678, 4.971], [6.11, 2.413, 10.119], [1.781, 0.593, 5.553], [4.8, 7.399, 7.977], [9.493, 1.088, 6.692], [0.723, 1.917, 0.917], [7.701, 7.615, 0.307], [1.428, 6.155, 8.397]], "Mg": [[3.784, 2.862, 4.714], [7.107, 7.297, 5.135], [7.402, 3.365, 7.358], [4.828, 5.716, 10.384], [4.241, 9.29, 4.683], [5.09, 7.166, 2.508]], "O": [[0.897, 8.055, 7.396], [3.176, 2.06, 8.397], [2.609, 5.359, 3.607], [0.638, 6.902, 4.993], [7.235, 0.24, 2.948], [5.606, 0.595, 9.475], [10.585, 9.034, 3.825], [2.013, 4.136, 1.244], [10.109, 3.597, 10.587], [7.051, 3.997, 2.691], [3.894, 4.425, 6.04], [7.765, 1.991, 6.024], [2.247, 8.114, 9.383], [10.154, 0.408, 1.327], [7.398, 9.504, 10.279], [3.886, 10.098, 0.372], [0.835, 1.902, 6.994], [6.656, 7.434, 7.123], [8.553, 10.458, 5.105], [6.743, 6.411, 1.746], [8.397, 1.564, 10.327], [4.091, 10.447, 3.072], [5.615, 2.551, 7.831], [3.505, 5.935, 8.705], [0.14, 10.265, 6.368], [0.002, 3.173, 2.427], [5.895, 2.118, 1.345], [2.301, 1.072, 1.595], [5.487, 10.394, 6.125], [2.482, 10.306, 7.58], [8.248, 5.965, 4.069], [9.278, 2.703, 8.066], [5.84, 5.428, 8.268], [3.573, 1.312, 5.934], [5.548, 6.078, 4.351], [5.677, 2.221, 4.109], [3.835, 7.356, 6.256], [9.01, 5.574, 1.59], [10.441, 1.279, 4.305], [3.623, 7.661, 3.683], [9.031, 7.658, 5.944], [1.895, 2.415, 4.309], [0.911, 1.794, 9.657], [0.595, 6.219, 10.189], [8.286, 8.82, 2.297], [1.891, 4.057, 8.384], [8.06, 6.589, 9.314], [0.828, 6.861, 1.904], [5.862, 8.844, 1.477], [4.669, 9.312, 8.504], [0.524, 9.82, 9.51], [8.036, 5.188, 6.87], [8.904, 10.644, 8.132], [10.343, 3.898, 4.878], [3.962, 5.951, 1.384], [10.688, 5.519, 7.316], [6.227, 8.767, 4.061], [4.697, 3.795, 10.07], [7.552, 3.762, 9.546], [4.276, 3.671, 2.744], [5.629, 7.538, 10.031], [9.637, 8.404, 0.139], [2.18, 9.489, 4.816], [1.97, 9.174, 1.786]], "Si": [[8.961, 2.944, 9.633], [7.302, 6.153, 7.959], [0.351, 2.786, 3.984], [1.579, 2.443, 8.344], [3.186, 4.783, 2.182], [6.798, 9.383, 2.676], [1.542, 9.239, 8.353], [7.754, 5.454, 2.621], [5.786, 2.982, 2.679], [3.154, 10.404, 1.798]], "Ti": [[10.54, 8.53, 5.734], [3.924, 6.025, 4.945], [5.392, 9.545, 10.258]]}}, "structure_relaxed_by_dft": {"cubic_cell_side_angstrom": 10.645, "positions_angstrom": {"Hf": [[9.339, 10.417, 3.134], [9.207, 10.327, 9.977], [4.095, 3.922, 8.15], [9.661, 5.615, 5.623], [4.449, 0.538, 7.631], [1.63, 7.893, 3.5], [0.184, 5.131, 1.025], [1.004, 8.126, 0.19], [6.73, 0.65, 4.944], [6.175, 2.346, 10.071], [1.788, 0.654, 5.502], [4.625, 7.297, 8.092], [9.459, 1.126, 6.642], [0.757, 2.001, 0.912], [7.73, 7.551, 0.334], [1.564, 6.171, 8.161]], "Mg": [[3.798, 2.843, 4.673], [6.996, 7.196, 5.134], [7.333, 3.376, 7.291], [4.879, 5.642, 10.516], [4.22, 9.366, 4.58], [5.039, 7.128, 2.665]], "O": [[0.744, 8.064, 7.327], [3.165, 2.012, 8.415], [2.603, 5.17, 3.682], [0.534, 6.927, 4.941], [7.226, 0.223, 2.933], [5.646, 0.548, 9.404], [10.524, 9.033, 3.783], [1.996, 4.087, 1.234], [10.084, 3.631, 10.5], [7.065, 3.922, 2.579], [3.903, 4.277, 6.084], [7.719, 1.99, 5.974], [2.338, 8.087, 9.149], [10.119, 0.462, 1.304], [7.417, 9.435, 10.238], [3.853, 10.029, 0.276], [0.837, 1.919, 6.945], [6.426, 7.392, 7.076], [8.544, 10.351, 5.09], [6.63, 6.342, 1.725], [8.376, 1.587, 10.237], [4.172, 10.399, 2.947], [5.614, 2.502, 7.844], [3.503, 5.795, 8.999], [0.165, 10.25, 6.313], [10.61, 3.241, 2.406], [5.924, 1.957, 1.341], [2.321, 1.1, 1.561], [5.436, 10.313, 6.037], [2.488, 10.265, 7.444], [8.177, 5.912, 4.003], [9.216, 2.737, 7.98], [5.771, 5.362, 8.23], [3.59, 1.34, 5.894], [5.422, 6.026, 4.507], [5.689, 2.193, 4.08], [3.244, 6.87, 6.631], [8.943, 5.666, 1.472], [10.346, 1.307, 4.254], [3.554, 7.591, 3.901], [8.858, 7.618, 5.928], [1.878, 2.426, 4.253], [0.859, 1.803, 9.59], [0.718, 6.226, 10.04], [8.255, 8.747, 2.264], [1.912, 4.048, 8.287], [8.004, 6.618, 9.212], [0.877, 6.851, 1.872], [5.833, 8.772, 1.43], [4.674, 9.256, 8.414], [0.595, 9.776, 9.452], [7.933, 5.208, 6.795], [8.898, 10.611, 8.091], [10.253, 3.873, 4.899], [3.895, 5.961, 1.502], [10.638, 5.487, 7.274], [6.163, 8.653, 3.987], [4.756, 3.718, 10.133], [7.528, 3.805, 9.51], [4.293, 3.592, 2.66], [5.575, 7.466, 9.981], [9.671, 8.358, 0.138], [2.2, 9.554, 4.678], [2.013, 9.128, 1.757]], "Si": [[8.935, 2.986, 9.55], [7.188, 6.158, 7.898], [0.325, 2.818, 3.948], [1.58, 2.444, 8.296], [3.166, 4.709, 2.205], [6.761, 9.314, 2.628], [1.519, 9.224, 8.204], [7.718, 5.41, 2.542], [5.797, 2.895, 2.62], [3.175, 10.371, 1.714]], "Ti": [[10.324, 8.554, 5.687], [3.769, 5.879, 5.071], [5.41, 9.467, 10.176]]}}, "run_times": ["melt and quench on the learned potential PET-MAD-S 1.6, 6 runs (99 to 102 atoms): 6,071 to 7,153 s each on 4 vCPUs (AMD EPYC).", "r²SCAN+rVV10 relaxation in VASP, 6 runs (99 to 102 atoms): 439 to 890 s each on 16 vCPUs (AMD EPYC, Intel Xeon).", "r²SCAN response to a field in VASP, 4 runs (99 to 102 atoms): 1,162 to 1,706 s each on 16 vCPUs (AMD EPYC).", "r²SCAN+rVV10 force constants in VASP, 4 runs (99 to 102 atoms): 535 to 896 s each on 16 vCPUs (AMD EPYC, Intel Xeon).", "r²SCAN+rVV10 elastic constants in VASP, 6 runs (99 to 102 atoms): 826 to 1,678 s each on 16 vCPUs (AMD EPYC, Intel Xeon).", "HSE06 levels in VASP, 4 runs (99 to 102 atoms): 123 to 163 s each on 16 vCPUs (AMD EPYC, Intel Xeon).", "r²SCAN optical spectrum in VASP, 4 runs (99 to 102 atoms): 444 to 852 s each on 16 vCPUs (AMD EPYC, Intel Xeon)."]}